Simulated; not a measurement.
{"formula": "V2N", "space_group": "P-31m", "property": "dilute substitutional solute", "of": {"solute": "Al"}, "method": {"name": "r²SCAN supercell, relaxed in a fixed cell and corrected for its strain", "program": "dft", "known_error": "In pure non-magnetic metals, plain r²SCAN missed 22 measured heats of solution by 0.13 eV on average and up to 0.5, 32 changes of volume by 0.6 Å³ and up to 3.8, with transition metals' the worst, and 18 bindings with a vacancy by 0.07 eV and up to 0.2, and all three heats at saturation were 0.3 to 0.7 eV too high; no compound was checked."}, "notes": ["One atom of Al took the place of one of V or N in a supercell of 72 atoms that repeats every 9.7 Å, and the atoms were relaxed in the fixed cell. Each of three unlike sites was calculated.", "An element's sites are numbered in the order in which the structure lists them."], "structure": {"cell": {"a": 4.874, "c": 4.519}, "sites": [["V", "6k", 0.3371, 0, 0.2455], ["N", "1a", 0, 0, 0], ["N", "2d", "1/3", "2/3", 0.5]], "relaxed_in": "r²SCAN", "starting_structure": "a calculated one from the Materials Project"}, "values": {"replaces": "V", "heat_of_solution_from_its_element_eV": 0.69, "chemical_potential_of_the_replaced_atom_for_that_heat_from_its_element_eV": -0.57, "heat_of_solution_at_saturation_eV": 1.47, "change_of_volume_Å3_per_solute_atom": 0.7}, "ground_state": {"method": "r²SCAN", "program": "dft", "energy_above_hull_meV_per_atom": 0, "magnetic_order": "none"}, "notes_on_the_results": {"notes": ["Its heat of solution on V is 0.69 eV, counted from fcc Al (space group Fm-3m). That is for the growth of the host that favours the solute most, with a chemical potential, counted from the element at 0 K, of −0.57 eV for V, in equilibrium with solid VN from the Materials Project. The heat would be 4.07 eV on N1 and 4.18 eV on N2, in the growth that favours each. So those differences needn't be site preferences. The Al prefers the site of V to that of N1 by 4.45 eV where the host is grown poorest in V, and the site of V to that of N1 by 2.84 eV where it is poorest in N. At saturation the heat on V is 1.47 eV, with chemical potentials, counted from the elements at 0 K, of −0.43 eV for Al and −0.23 eV for V, in equilibrium with solid AlN from the Materials Project and solid V₃Al from our own calculations. That heat depends on how stable solid V₃Al really is, for which only a predicted structure was used. The higher the heat at saturation, the less dissolves.", "With the Al on V, relaxing moves the nearest atoms: 3 N by 0.03 Å outwards on average. The Al ends 0.04 Å off the site, and as nearest neighbours has 3 N at 2.02 Å. By the cell's stress and the host's bulk modulus, each atom of Al would swell the crystal by 0.7 Å³, or 6% of a mean atom's volume. This state has no moments, and no run started with one on the solute.", "On N1 the Al would change the volume by +12.7 Å³, ends 0.93 Å off the site, and has 6 V at 2.24 to 2.62 Å. On N2 it would change the volume by +14.8 Å³, and has 6 V at 2.28 Å.", "No site between the atoms was calculated. Each cell was relaxed again after the Al had been pushed 0.3 Å off its place, so that no symmetry could hold it. That lowered the cell's energy by 0.73 eV for the lone Al on N1, and the results above are for that form. A lower form may still have been missed. Zero-point motion and the entropy of vibrations are left out."]}, "run_times": {"this_property": ["Choice of a supercell: 2 s on 16 vCPUs (AMD EPYC).", "r²SCAN single point, 3 runs (9 atoms, 1,536 k-points): 48 to 49 s each on 4 vCPUs (Intel Xeon), summing to 2.4 min.", "r²SCAN single point, 8 runs (72 atoms): from 34 s to 4.8 min (both of those: 3×3×3 k-mesh, spin-polarised) on 16 vCPUs, summing to 21 min.", "r²SCAN relaxation in a fixed cell, 10 runs (72 atoms, 3×3×3 k-mesh): from 31 s (7 steps) to 2.5 min (5 steps) on 16 vCPUs, summing to 12 min.", "Together these used 9.1 vCPU-hours.", "Its runs, timed or not, include those on the perfect crystal, but not any shared ones behind its elements' energies and its competing phases."]}}